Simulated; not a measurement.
{"formula": "Li4BiGaO6", "space_group": "C2", "property": "effective masses", "method": {"name": "r²SCAN without spin–orbit coupling or phonons, as the bare bands' conductivity masses, averaged over each edge's carriers at 300 K", "program": "The DFT code and BoltzTraP2 26.3.1", "known_error": "In our tests against HSE06 with spin–orbit coupling, r²SCAN's mean masses were 8% off for the electrons of 12 semiconductors and 13% off for the holes of nine, which were mostly too light."}, "notes": ["A carrier's mass is the harmonic mean over directions.", "The distance to the next band is the least at one k-point, among the states within 0.1 eV of the edge.", "Spin–orbit coupling on its heavy atoms can change the masses markedly.", "Coordinates of k are in the reciprocal axes of the conventional cell.", "The remaining notes are on the crystal's structure and ground state.", "The gap in r²SCAN is typically 20 to 30% too narrow, by our tests."], "caution": "Some of these results are doubtful; see the notes after them.", "structure": {"cell": {"a": 5.221, "b": 9.092, "c": 5.181, "beta": 109}, "sites": [["Li", "2a", 0, 0, 0], ["Li", "2a", 0, 0.3188, 0], ["Li", "2a", 0, 0.6851, 0], ["Li", "2b", 0, 0.1646, 0.5], ["Bi", "2b", 0, 0.4986, 0.5], ["Ga", "2b", 0, 0.8321, 0.5], ["O", "4c", 0.2254, 0.6715, 0.7366], ["O", "4c", 0.2387, 0.8371, 0.2661], ["O", "4c", 0.2416, 0.9851, 0.7335]], "relaxed_in": "r²SCAN", "starting_structure": "a calculated one from the Open Quantum Materials Database"}, "values": {"electron_mass_mₑ": 0.64, "electron_masses_by_direction_mₑ": {"along b": 0.57, "at 7° from the normal to the bc plane": 0.58, "at 7° from c": 0.82}, "electron_density_of_states_mass_mₑ": 0.62, "effective_density_of_conduction_states_at_300_K_per_cm3": 1.2e+19, "conduction_bottom_at": "Γ", "distance_to_the_next_conduction_band_eV": 4.12, "hole_mass_mₑ": 2.7, "hole_masses_by_direction_mₑ": {"at 3° from c": 1.8, "along b": 3.5, "at 3° from the normal to the bc plane": 4.0}, "hole_density_of_states_mass_mₑ": 12, "effective_density_of_valence_states_at_300_K_per_cm3": 1e+21, "valence_top_at": "near k = (0.54, 0.54, −0.17)", "distance_to_the_next_valence_band_eV": 0.0}, "ground_state": {"method": "r²SCAN", "program": "dft", "energy_above_hull_meV_per_atom": 9, "magnetic_order": "none"}, "notes_on_the_results": {"notes": ["A check of the slopes at some points suggests that the interpolation makes the holes about 8% too heavy."]}, "run_times": {"this_property": ["r²SCAN single point with band energies, 5 runs (12 atoms, 100 k-points): from 8 s (bands at 150 k-points) to 25 s (bands at 300 k-points) on 16 vCPUs, summing to 62 s.", "r²SCAN single point with band energies (12 atoms, 100 k-points, bands at 1 k-point): 12 s on 4 vCPUs (Intel Xeon).", "BoltzTraP2, band interpolation and Boltzmann transport (12 atoms, 6 bands, 676 irreducible k-points): 14 s on 4 vCPUs (AMD EPYC).", "Together these used 18 vCPU-minutes."]}}